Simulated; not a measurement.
{"formula": "BaPb2Sn3Se6", "space_group": "C2/m", "property": "electric field gradients and quadrupole couplings", "method": {"name": "r²SCAN+rVV10", "program": "dft", "known_error": "In our tests on 74 crystals, 83 quadrupole couplings of various elements lay typically 10% from the measured ones, and within 25% four times in five, though small ones can be far off."}, "notes": ["The gradients are for atoms at rest. Vzz is the tensor's principal value of largest size. A coupling is the size of eQVzz/h, for the isotope's tabulated quadrupole moment Q (Stone, IAEA, INDC(NDS)-0833, 2021). A site's number counts its element's sites in the structure's order.", "Spin–orbit coupling is left out, which can move the gradients at and beside Pb and Sn. In our tests it moved some heavy elements' by next to nothing, and Bi's in Bi₂Se₃ by over half.", "We haven't compared a gradient at Pb with measurement, so the known error doesn't cover it.", "The remaining notes are on the crystal's structure and ground state.", "Without spin–orbit coupling, the gap in r²SCAN+rVV10 of a compound of Pb, Bi or Po can be far wider than the real one, as it is in PbTe and Bi₂Te₃.", "With spin–orbit coupling a gap in r²SCAN+rVV10 is usually too narrow, so it needn't be nearer the real one than the gap without."], "caution": "Some of these results are doubtful; see the notes after them.", "structure": {"cell": {"a": 18.909, "b": 4.342, "c": 8.782, "beta": 102.06}, "sites": [["Ba", "2a", 0, 0, 0], ["Pb", "4i", 0.3329, 0, 0.666], ["Sn", "2c", 0, 0, 0.5], ["Sn", "4i", 0.3308, 0, 0.1757], ["Se", "4i", 0.1648, 0, 0.6001], ["Se", "4i", 0.1751, 0, 0.0989], ["Se", "4i", 0.4957, 0, 0.7329]], "relaxed_in": "r²SCAN+rVV10", "starting_structure": "a calculated one from the Alexandria database"}, "values": {"sites": {"Ba": {"Vzz_1e21_V_per_m2": -4.61, "asymmetry": 0.92, "Vzz_axis": "at 45° to its shortest bond (to Se)", "isotope": "137Ba", "quadrupole_coupling_size_MHz": 26.3, "highest_NQR_line_MHz": 14.9}, "Pb": {"Vzz_1e21_V_per_m2": -5.25, "asymmetry": 0.09}, "Sn1": {"Vzz_1e21_V_per_m2": 1.36, "asymmetry": 0.65}, "Sn2": {"Vzz_1e21_V_per_m2": -2.07, "asymmetry": 0.23}, "Se1": {"Vzz_1e21_V_per_m2": -4.59, "asymmetry": 0.69}, "Se2": {"Vzz_1e21_V_per_m2": -4.2, "asymmetry": 0.36}, "Se3": {"Vzz_1e21_V_per_m2": 8.1, "asymmetry": 0.06}}}, "ground_state": {"method": "r²SCAN+rVV10", "program": "dft", "energy_above_hull_meV_per_atom": 61, "magnetic_order": "none"}, "notes_on_the_results": {"notes": ["Where the asymmetry is near 1, Vzz's sign and axis say little."]}, "run_times": {"this_property": ["r²SCAN+rVV10 single point with electric field gradients (12 atoms, 120 k-points): 13 s on 16 vCPUs (Intel Xeon)."]}}